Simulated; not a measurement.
{"formula": "AgGaS2", "space_group": "I-42d", "property": "point defect", "of": {"defect": "Co on Ga's site"}, "method": {"name": "HSE06 supercell at one k-point, with the atoms relaxed from where r²SCAN left them after a search in PBEsol, and corrected for its size, with r²SCAN's changes of energy in a larger supercell of 96 atoms", "program": "VASP 6.6.1, with our DFT code for the band gap and the permittivities, and pydefect 0.10.1 for the correction", "known_error": "Twelve levels of V to Ni in five semiconductors, none an oxide or halide, lay 0.2 eV too near the valence band on average and up to 0.75; those tests had no larger supercell and no relaxation in the hybrid."}, "notes": ["Charges from +2 to −2 were calculated, in a supercell of 48 atoms whose images lie 10.5 Å apart. There, at one mean-value k-point, away from Γ, VASP relaxed 35 defect structures with PBEsol, and then, with r²SCAN, the best at each charge that the defect held. A relaxation stops, often at its first step in the second functional, once it is predicted to gain under 4 meV more in the first or 8 meV in the second, and that gain is counted. One that runs out of steps may have up to 50 meV left. The size correction (after Kumagai and Oba) uses a static permittivity of 9.0 to 9.1 by axis.", "Where Co has a partly filled d or f shell, its levels are less sure, since its starting structures and spins are r²SCAN's, and a hybrid too can misplace such a shell.", "An electron that might trap itself beside it wasn't sought. Only the nearest neighbours are listed, so longer bonds may be left out.", "The remaining notes are on the crystal's structure and ground state.", "r²SCAN puts Cu's and Ag's filled d levels too high, so such a compound's gap is typically 0.6 to 1.1 eV too narrow, and can close."], "caution": "Some of these results are doubtful; see the notes after them.", "values": {"host_band_gap_eV": 2.28, "stable_charges": null, "transition_levels": [{"charges": "+1/0", "above_valence_band_eV": null, "below_conduction_band_eV": null}, {"charges": "0/-1", "above_valence_band_eV": 0.3, "below_conduction_band_eV": 1.98}], "capture_of_a_carrier": {"charge_before": 0, "captures": "electron", "zero_phonon_line_eV": 1.98, "relaxation_energy_eV": 0.23, "mean_phonon_energy_meV": 40, "huang_rhys_factor": 5.7, "classical_barrier_to_nonradiative_capture_eV": 3.39, "emission_peak_if_radiative_eV": 1.75, "emission_width_at_300_K_eV": 0.28}}, "structure": {"cell": {"a": 5.756, "c": 10.392}, "sites": [["Ag", "4a", 0, 0, 0], ["Ga", "4b", 0, 0, 0.5], ["S", "8d", 0.2893, 0.25, 0.125]], "relaxed_in": "r²SCAN", "starting_structure": "a calculated one from the Materials Project"}, "ground_state": {"method": "r²SCAN", "program": "our DFT code", "energy_above_hull_meV_per_atom": 0, "magnetic_order": "none"}, "notes_on_the_results": {"notes": ["VASP then relaxed the perfect cell and five of the defect's structures in HSE06, on the same lattice. The perfect cell's atoms moved by up to 0.01 Å, which gained 0.01 eV, and the defect's structures were given the same moves beforehand. The valence-band top is the perfect cell's highest level, moved by r²SCAN's step from its k-point to the true top. The gap of 2.28 eV is HSE06's by our DFT code on r²SCAN's structure, plus the 0.03 eV by which relaxing widened it at the cell's k-point.", "A carrier is widely spread in the hybrid. In so small a cell its exchange with itself and the size correction then make its level too deep, so that isn't settled.", "With r²SCAN, VASP also relaxed the states that are stable or nearly so in a larger supercell, of 96 atoms whose images lie 13.2 Å apart, and corrected them likewise. That changed their energies by −0.05 eV at +2, −0.05 eV at +1, +0.01 eV at 0 and +0.01 eV at −1. HSE06 wasn't run in that cell, and its energies at those charges are given the same changes.", "As the Fermi level rises through the gap, the defect's charge seems to go from +1 to 0, then −1. (+1/0) isn't settled, and came out 0.06 eV above the valence-band top and 2.22 eV below the conduction-band bottom. (0/−1) lies 0.30 eV above the valence-band top and 1.98 eV below the conduction-band bottom.", "Counting from the valence-band top, the study from r²SCAN's energies, in HSE06's gap of 2.25 eV on r²SCAN's structure, has (0/−1) at 0.89 eV.", "At a charge of 0, with four unpaired electrons and 75% of the atoms' spin on one Co, it has 4 S at 2.24 Å, where Ga had 4 S at 2.28 Å. At a charge of −1, with three unpaired electrons and 91% of the atoms' spin on one Co, it has 4 S at 2.30 Å, where Ga had 4 S at 2.28 Å. At a charge of +1, with three unpaired electrons and 71% of the atoms' spin on one Co, it has 4 S at 2.30 Å, where Ga had 4 S at 2.28 Å.", "The defect's own relaxation in HSE06 gained 0.03 eV at +2, 0.15 eV at +1, 0.01 eV at 0, 0.04 eV at −1 and 0.07 eV at −2. At a charge of +1 a carrier has a wide orbital, which in so small a cell gains up to 0.13 eV too much by exchange with itself, so it may be bound that much less.", "At a charge of 0 the defect can capture an electron from the conduction-band bottom, which frees 1.98 eV. The atoms then move, by 1.3 amu^½ Å in mass-weighted distance, and give 0.23 eV to phonons, so the emission peaks at 1.75 eV. Of that relaxation, 0.09 eV is the correction for the cell's size, mostly for the ions' polarisation beyond it. The motion and its forces are only those within the cell. By the forces that set off that motion, the phonons' mean energy is 40 meV, and so the Huang–Rhys factor is 5.7. That makes the band 0.22 eV wide at half its height in the cold, and 0.28 eV at 300 K. The two states' parabolas cross 3.4 eV up, which is the classical barrier to capture without light. Any error in HSE06's gap passes into these energies. Stiff modes rule the phonons' mean energy, so the Huang–Rhys factor is a lower bound. This isn't the light of a transition within Co's own d or f shells, which wasn't calculated. In our one test, HSE06 put the emission of C in GaN 0.6 eV too low.", "The remaining notes are on the crystal's structure and ground state.", "The crystal's relaxation began in space group Cc with 8 atoms in the primitive cell, and ended within 0.03 Å of the higher symmetry of space group I-42d."]}, "run_times": {"this_property": ["Our DFT code, r²SCAN single point, 2 runs (8 atoms): 5 s (60 k-points) and 11 s (245 k-points) on 4 vCPUs (AMD EPYC).", "Our DFT code, HSE06 single point with band energies (8 atoms, 60 k-points, bands at 5 k-points): 75 s on 16 vCPUs (AMD EPYC).", "Our DFT code, r²SCAN single point with band energies (8 atoms, 5×5×5 k-mesh, bands at 4 k-points): 12 s on 4 vCPUs (AMD EPYC).", "Our DFT code, r²SCAN DFPT Γ-point phonons, permittivity and Born charges with their ground state (8 atoms, 100 k-points, further k-points of its own for the field's response): 51 s on 16 vCPUs (AMD EPYC).", "pydefect, finite-size charge corrections, 48 runs: 2 to 4 s each on 4 vCPUs, summing to 2.0 min.", "Its runs, timed or not, include those on the perfect crystal, and the semilocal search for the defect's structures."]}}